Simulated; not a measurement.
{"formula": "YBi", "space_group": "Fm-3m", "property": "Seebeck coefficient against doping and temperature", "of": {"carriers": "holes"}, "method": {"name": "Boltzmann equation at a constant relaxation time, on HSE06's bands with spin–orbit coupling, as our own script fitted them to its levels and r²SCAN's", "program": "The DFT code and BoltzTraP2 26.3.1", "known_error": "In our tests on five undoped semimetals at 300 K, it had the wrong sign in two, and missed the measured coefficients by 8 to 79 μV/K, while it gave another, Fe₂VAl, a false gap of about 1 eV. In later tests with the DFT code on ScAs and WSi₂, whose bands overlap by over 1 eV, it had the right signs, and missed their small coefficients by up to 7 μV/K. Our only test on a doped crystal whose bands overlap by over 0.1 eV in r²SCAN was Cu₃SbSe₄, which is really a semiconductor, and there it missed measured coefficients by up to 370 μV/K."}, "notes": ["Each mass is that of one parabolic band with as many holes and the same conductivity or Seebeck coefficient. Those are of the holes alone, and count the undoped crystal's own among them.", "While one sign of carrier conducts, the coefficient depends on how the relaxation time changes with energy, and not on its length. The second set of values has scattering in proportion to the density of states, which in doped crystals missed measurements by more, nearly always falling short, and sometimes had the wrong sign. Among undoped semimetals it had the measured sign in CoSi, NbP, NbAs, TaAs and ScAs, but on r²SCAN's bands not in Fe₂VAl.", "Doping only moves the Fermi level in the static crystal's bands, which is crude at 10²¹ per cm³. Phonon drag and polarons are left out, and whether the crystal can be so doped or so heated isn't calculated."], "caution": "Some of these results are doubtful; see the notes after them.", "structure": {"cell": {"a": 6.293}, "sites": [["Y", "4a", 0, 0, 0], ["Bi", "4b", 0.5, 0.5, 0.5]], "relaxed_in": "r²SCAN+rVV10", "starting_structure": "a calculated one from the Materials Project"}, "values": {"net_doping_per_cm3": [1e+18, 1e+19, 1e+20, 1e+21], "seebeck_coefficient_microvolt_per_K": {"300 K": [-7, -7, -6, -1], "600 K": [-13, -13, -13, -2], "900 K": [-19, -19, -18, -1]}, "seebeck_coefficient_with_scattering_by_density_of_states_microvolt_per_K": {"300 K": [-1, -1, -1, -1], "600 K": [-2, -2, -2, -2], "900 K": [-3, -3, -3, -2]}, "conductivity_over_relaxation_time_1e18_per_ohm_m_s": {"300 K": [140, 140, 130, 110], "600 K": [140, 140, 130, 120], "900 K": [140, 140, 140, 120]}, "undoped_seebeck_coefficient_microvolt_per_K": {"300 K": -7, "600 K": -13, "900 K": -19}, "undoped_seebeck_coefficient_with_scattering_by_density_of_states_microvolt_per_K": {"300 K": -1, "600 K": -2, "900 K": -3}, "undoped_conductivity_over_relaxation_time_1e18_per_ohm_m_s": {"300 K": 140, "600 K": 140, "900 K": 140}, "undoped_carriers_of_each_sign_per_cm3": {"300 K": 5.9e+20, "600 K": 6.1e+20, "900 K": 6.3e+20}, "fermi_level_below_the_valence_band_top_eV": {"300 K": [1.17, 1.17, 1.19, 1.43], "600 K": [1.17, 1.17, 1.19, 1.43], "900 K": [1.17, 1.18, 1.2, 1.43]}, "conductivity_mass_in_electron_masses": {"300 K": [0.25, 0.26, 0.26, 0.35], "600 K": [0.26, 0.26, 0.27, 0.35], "900 K": [0.27, 0.27, 0.28, 0.35]}, "seebeck_mass_in_electron_masses": {"300 K": [0.24, 0.24, 0.24, 0.36], "600 K": [0.24, 0.24, 0.24, 0.37], "900 K": [0.25, 0.25, 0.26, 0.39]}, "overlap_of_these_bands_eV": 1.65}, "ground_state": {"method": "r²SCAN+rVV10", "program": "dft", "energy_above_hull_meV_per_atom": 0, "magnetic_order": "none"}, "notes_on_the_results": {"notes": ["The bands are r²SCAN's, corrected by a fit to HSE06's own levels at 58 k-points. Near the edges the fit misses a point that is left out of it by about 4 meV, on average.", "The bands have an overlap of 1.65 eV, against an overlap of 1.42 eV in r²SCAN with spin–orbit coupling. A narrow gap or an overlap can change much with the method, and these results with it.", "Within 0.3 eV of their top, the valence bands have maxima at Γ (one valley, shared by 2 bands).", "BoltzTraP2 interpolated the bands from 636 k-points that symmetry leaves distinct, and misses further points in and around the overlap by about 1 meV.", "If the real crystal has a gap, even HSE06 may leave it too narrow or closed, since the structure was relaxed without one, which can move the bonds that set it.", "The undoped crystal's own electrons and holes change the coefficient by 10 μV/K or more up to 10²¹ per cm³ at 300 K, up to 10²¹ at 600 K and up to 10²¹ at 900 K, and the second set's often at heavier doping and lower temperature too. Those values, of which some even have their sign reversed, hang on the overlap, and on giving electrons and holes the same relaxation time.", "The undoped values hang on the overlap, and the coefficient above all on the assumption that electrons and holes have the same relaxation time.", "No doping that was calculated gives the coefficient the carriers' own sign, so they have no power factor.", "The remaining notes are on the crystal's structure and ground state.", "Spin–orbit coupling takes the ground state's density of states at the Fermi level from 0.11 to 0.15 per eV per atom."]}, "run_times": {"this_property": ["r²SCAN single point, 2 runs (2 atoms): 4 s (5×5×5 k-mesh) and 6 s (15×15×15 k-mesh) on 4 vCPUs (AMD EPYC).", "r²SCAN single point with band energies (2 atoms, 9×9×9 k-mesh, bands at 132 k-points): 5 s on 4 vCPUs (AMD EPYC).", "r²SCAN+SOC single point with band energies, 7 runs (2 atoms, 9×9×9 k-mesh): from 7 s (bands at 12 k-points) to 22 s (bands at 246 k-points) on 4 vCPUs (AMD EPYC), summing to 92 s.", "Gaussian-process model of a hybrid's correction to the bands, 3 runs: 2 s each on 4 vCPUs (AMD EPYC), summing to 6 s.", "HSE06+SOC single point with band energies, 2 runs (2 atoms, 5×5×5 k-mesh, light settings): 1.8 min (bands at 20 k-points) and 2.9 min (bands at 28 k-points) on 16 vCPUs (AMD EPYC).", "BoltzTraP2, band interpolation and Boltzmann transport (2 atoms, 8 bands, 636 irreducible k-points): 37 s on 4 vCPUs (AMD EPYC).", "BoltzTraP2, band interpolation and search for valleys (2 atoms, 8 bands, 636 irreducible k-points): 40 s on 4 vCPUs (AMD EPYC).", "Together these used 88 vCPU-minutes."]}}